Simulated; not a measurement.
{"formula": "K3GdV2O8", "space_group": "P2_1/m", "property": "relaxed structure and formation energy", "method": {"name": "r²SCAN", "program": "dft", "known_error": "On oxides and halides in our tests, it missed measured formation enthalpies by 0.07 eV per atom and volumes by 1% on average. Its competing phases and elements may have used any of our builds. Put on one zero, their energies agreed within 0.13 meV per atom in nine of ten, but about one magnetic run in fifty ended in another state."}, "notes": ["A learned potential took the relaxation's first steps, and DFT finished it. No distortion of lower symmetry was looked for, except any that an order of spins or orbitals brings, so the crystal may be unstable against one.", "The hull is built from a list of measured and predicted phases of these elements, in the same method. Most of those were relaxed by a learned potential and then loosely by DFT, which in a few left the potential's cell as it was.", "In our tests the cohesive energies of 22 transition metals missed by 0.4 eV per atom on average, and a compound carries its elements' errors in proportion.", "A label such as K1 counts that element's sites, in the structure's order.", "The formation energy is relative to bcc K, ferromagnetic hcp Gd, bcc V and O₂ molecules.", "In a wide-gap oxide of Ti, V, Nb, Ta, Mo or W, the gap in r²SCAN is typically 0 to 15% below the measured edge of absorption, by our tests.", "r²SCAN can choose the wrong magnetic order, or give one to a crystal that really has none."], "caution": "Some of these results are doubtful; see the notes after them.", "structure": {"cell": {"a": 7.499, "b": 5.91, "c": 9.796, "beta": 90.73}, "sites": [["K", "2e", -0.0027, 0.25, 0.3085], ["K", "2e", 0.1351, 0.25, 0.9163], ["K", "2e", 0.6886, 0.25, 0.5801], ["Gd", "2e", 0.4917, 0.25, 0.2112], ["V", "2e", 0.2622, 0.25, 0.5898], ["V", "2e", 0.6881, 0.25, 0.9244], ["O", "2e", 0.0391, 0.25, 0.5948], ["O", "2e", 0.3326, 0.25, 0.4237], ["O", "2e", 0.4701, 0.25, -0.0337], ["O", "2e", 0.7952, 0.25, 0.079], ["O", "4f", 0.2602, 0.5123, 0.1685], ["O", "4f", 0.3416, 0.0116, 0.6718]], "relaxed_in": "r²SCAN", "before_relaxation": {"source": "a guess, made by putting other elements into another crystal's structure, and relaxing or resizing it with learned potentials", "space_group": "P2_1/m", "cell": {"a": 7.806, "b": 6.027, "c": 9.923, "beta": 91.64}, "sites": [["K", "2e", 0.0018, 0.25, 0.2909], ["K", "2e", 0.2065, 0.25, 0.9368], ["K", "2e", 0.7058, 0.25, 0.5765], ["Gd", "2e", 0.4854, 0.25, 0.237], ["V", "2e", 0.2597, 0.25, 0.5984], ["V", "2e", 0.7182, 0.25, 0.918], ["O", "2e", 0.047, 0.25, 0.5723], ["O", "2e", 0.3649, 0.25, 0.4465], ["O", "2e", 0.5389, 0.25, 0.0148], ["O", "2e", 0.8907, 0.25, 0.0242], ["O", "4f", 0.2801, 0.5155, 0.1847], ["O", "4f", 0.3183, 0.0125, 0.6881]]}}, "values": {"formation_energy_eV_per_atom": -2.786, "energy_above_hull_meV_per_atom": 0, "cohesive_energy_eV_per_atom": 5.55, "band_gap_eV": 4.03, "gap_is_direct": false, "least_direct_gap_eV": 4.08, "density_g_per_cm3": 3.86, "volume_Å3_per_atom": 15.5, "magnetic_order": "ferromagnetic", "kind_of_order_is_decided_in_this_method": false, "net_moment_μB_per_formula_unit": 7.0, "dimensions_of_bonding": 3, "is_polar": false, "nearest_neighbours_Å": {"V–O": 1.67, "Gd–O": 2.29, "K–O": 2.55}, "neighbours": {"K1": "9 O at 2.69 to 3.12 Å", "K2": "11 O (1 at 2.55 and 10 at 3.00 to 3.37 Å) and 2 V at 3.35 Å", "K3": "10 O at 2.63 to 3.10 Å", "Gd": "7 O at 2.29 to 2.63 Å [2 more O at 3.44 Å]", "V1 and V2": "4 O at 1.67 to 1.72 Å [VO₄ tetrahedron, angles 103 to 111°]", "O1": "1 V at 1.67 Å and 5 K at 2.63 to 3.22 Å", "O2, O4 and O5": "1 V at 1.70 to 1.72 Å, 1 Gd at 2.36 to 2.63 Å and 4 K at 2.69 to 3.37 Å", "O3": "1 V at 1.69 Å, 1 Gd at 2.40 Å and 1 K at 2.55 Å", "O6": "1 V at 1.72 Å, 1 Gd at 2.29 Å and 4 K at 2.92 to 3.20 Å"}, "shortest_distances_of_other_pairs_Å": {"Gd–V": 3.19, "K–V": 3.2, "K–K": 3.55, "K–Gd": 3.84}, "lowest_mixture_of_other_formulas": [{"formula": "K4V2O7", "space_group": "C2/m", "share_of_atoms": 0.696, "formation_energy_eV_per_atom": -2.468, "structure_is_from": "the Materials Project"}, {"formula": "GdVO4", "space_group": "I4_1/amd", "share_of_atoms": 0.214, "formation_energy_eV_per_atom": -3.251, "structure_is_from": "the Materials Project"}, {"formula": "Gd2O3", "space_group": "Ia-3", "share_of_atoms": 0.089, "formation_energy_eV_per_atom": -3.722, "structure_is_from": "the Materials Project"}], "energy_above_that_mixture_meV_per_atom": -38}, "notes_on_the_results": {"notes": ["The lowest orders that were compared lie within 1 meV per magnetic atom of each other, so in this method the crystal would order only below about 10 K, if at all, unless other pairs of spins couple more strongly.", "The crystal's relaxation moved far from the starting structure.", "Through its 7 O, Gd shares an edge with 1 V, and corners with 5 V. Through its 4 O, V1 shares corners with 3 Gd. Through its 4 O, V2 shares an edge with 1 Gd, and corners with 2 Gd. That count leaves out K.", "The magnetic order is undecided, since the lowest states are too close to rank with confidence.", "The band gap is indirect, from the zone-boundary point k = (0.5, 0, 0) to the zone-boundary point k = (0.5, 0, −0.5). Both edges of the gap belong to the majority spin. The least direct gap within one spin lies at a point near k = (0.5, 0, −0.17). Here k is in the reciprocal axes of the conventional cell."]}, "run_times": {"relaxation_and_ground_state": ["The learned potential PET-OMat, first guess at the structure, which DFT may not use (28 atoms): 14 s on 4 vCPUs (AMD EPYC).", "r²SCAN single point, 11 runs (spin-polarised): from 18 s (56 atoms, 8 k-points, light settings) to 66 s (28 atoms, 90 k-points) on 16 vCPUs, summing to 5.5 min.", "r²SCAN single point, 4 runs (28 atoms, spin-polarised, light settings): from 28 s to 81 s (both of those: 18 k-points) on 4 vCPUs (Intel Xeon), summing to 3.0 min.", "r²SCAN relaxation (28 atoms, 24 k-points, spin-polarised, 11 steps): 61 s on 16 vCPUs (Intel Xeon).", "r²SCAN single point with band energies, 3 runs (28 atoms, 90 k-points, spin-polarised): from 25 s (bands at 40 k-points) to 53 s (bands at 75 k-points) on 16 vCPUs, summing to 1.9 min.", "Together these used 2.4 vCPU-hours."]}}